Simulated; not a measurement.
{"formula": "LiVSi2O6", "space_group": "C2/c", "property": "magnetocrystalline anisotropy and orbital moments", "method": {"name": "r²SCAN with spin–orbit coupling, in the projected form, by second variation", "program": "dft", "known_error": "Our tests hardly cover such a crystal, and so don't give its error. r²SCAN has no unique form for spins that can tilt. On 60 random magnets with small cells, in the DFT code but with older PAW data and coarser k-meshes, the spin–orbit part in its multicollinear form, which we trust less, differed from the projected form's by a median of 21%, and had the other sign for 6. In the projected form, second variation came within 10% of self-consistent runs for 56 of the 58 of those that had both."}, "notes": ["Spin–orbit coupling is added to the collinear state by second variation. In r²SCAN the spin moments within atomic spheres are V ±1.48 μB. This calculation leaves out the U, so its moments and gap differ from the ground state's. Without spin–orbit coupling, and on a rough k-mesh, the gap is about 1.2 eV.", "The anisotropy is for 0 K, and includes the dipolar energy. We haven't tested the orbital moments against measurements.", "The remaining notes are on the crystal's structure and ground state.", "In our tests on oxides, the gap in r²SCAN with a U missed measured ones by 0.5 eV on average, and was about as often too wide as too narrow.", "r²SCAN+U can choose the wrong magnetic order, or give one to a crystal that really has none."], "caution": "Some of these results are doubtful; see the notes after them.", "values": {"anisotropy_constant_MJ_per_m3": 0.0089, "anisotropy_energy_meV_per_magnetic_atom": 0.0057, "easy_axis": "[1 0 −0.54]", "hard_axis": "[0.32 0 1]", "direction_is_clear_of_the_known_error": false, "orbital_moments_μB": {"spins along [1 0 −0.54]": {"V": -0.038}, "spins along b": {"V": -0.037}}}, "structure": {"cell": {"a": 9.647, "b": 8.597, "c": 5.32, "beta": 109.63}, "sites": [["Li", "4e", 0, 0.2402, 0.25], ["V", "4e", 0, 0.5933, 0.25], ["Si", "8f", 0.2025, 0.0909, 0.7289], ["O", "8f", 0.1176, 0.4122, 0.1581], ["O", "8f", 0.1288, 0.2597, 0.6675], ["O", "8f", 0.1444, 0.0007, 0.4425]], "relaxed_in": "r²SCAN+U (U = 1 eV on V)", "starting_structure": "a measured one from the Crystallography Open Database"}, "ground_state": {"method": "r²SCAN+U", "program": "dft", "energy_above_hull_meV_per_atom": 0, "magnetic_order": "antiferromagnetic"}, "notes_on_the_results": {"notes": ["In the calculated order, spins are opposed in all of the V–V pairs at 3.11 Å. The real crystal's pattern can be another.", "These values may be far off, even in sign, since it is an insulator whose V has 2 of one spin's d orbitals, and none of the other's, over 80% full.", "The easiest direction comes out as [1 0 −0.54]. Spins along b cost 0.0057 meV per magnetic atom more, and along [0.32 0 1], the hardest, 0.1798. The barrier between the first two is K = 0.0089 MJ/m³, to within about 0.0007 from the k-points and their smearing. K is less than semilocal functionals usually miss by in an insulator, so which direction is easier isn't settled.", "In meV per magnetic atom, the energy along b less that along [1 0 −0.54] is made of +0.0042 from spin–orbit coupling in second variation and +0.0015 from the dipolar fields between the atoms (without a sample's shape). Half the change in each element's spin–orbit energy is Li +0.0000, V +0.0047, Si −0.0004, O −0.0001. That splits what two elements cause together equally between them, and would add up to the first part if second order were exact.", "Orbital moments are means over a site's atoms, projected on orthogonalised (Löwdin) atomic orbitals, in second variation, and positive where parallel to the atom's spin.", "The dipolar part is summed over the spin density of the run without spin–orbit coupling. It leaves out each atom's field on itself, taking an atom to be all the points that lie nearest to it. With touching spheres as the atoms, it would be +0.0012 meV per magnetic atom, in place of +0.0015.", "In its projected form, r²SCAN sees the spin density only along the direction that is being tested, so a tilt of the spins away from that direction has no exchange field.", "The finest k-mesh has 480 points, with a smearing of 0.05 eV. The directions are compared by their free energies at that smearing. The PAW data and the cutoff, of 594 eV, are the defaults of the DFT code."]}, "run_times": {"this_property": ["r²SCAN single point (20 atoms, 60 k-points, spin-polarised): 50 s on 4 vCPUs (Intel Xeon).", "NumPy and SciPy, dipolar sum over the spin density: 22 s on 4 vCPUs (Intel Xeon).", "r²SCAN single point with force-theorem magnetic anisotropy, continued from the converged state (20 atoms, 60 k-points, 480-point k-mesh for the non-self-consistent bands, spin-polarised): 6.6 min on 4 vCPUs (Intel Xeon).", "Together these used 31 vCPU-minutes."]}}